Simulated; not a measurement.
{"formula": "Cu(AsF6)2", "space_group": "P-1", "property": "band gap and magnetic moments under pressure", "method": {"name": "r²SCAN+rVV10, from cells of slightly less and more volume with the shape and atoms relaxed, at 0 K", "program": "dft", "known_error": "In our tests of r²SCAN on nine mostly stiff crystals without moments, the gap's dE/d ln V was on average 1.0 eV from the measured one and its dE/dP 7 meV per GPa, though a soft crystal's error per GPa can be many times that, and those tests say nothing of a magnet's slopes."}, "notes": ["Its molecules, chains or layers are only weakly bound to one another, so the modulus, and any slope per GPa, is rough.", "The remaining notes are on the crystal's structure and ground state.", "Without a U, the gap in r²SCAN+rVV10 of a compound with moments on an open d shell can be several times too narrow.", "r²SCAN+rVV10 can choose the wrong magnetic order, or give one to a crystal that really has none."], "structure": {"cell": {"a": 4.837, "b": 5.073, "c": 8.265, "alpha": 75.58, "beta": 88.39, "gamma": 64.06}, "sites": [["Cu", "1a", 0, 0, 0], ["As", "2i", 0.2326, 0.5075, 0.7368], ["F", "2i", 0.1552, 0.2781, 0.2749], ["F", "2i", 0.1993, 0.2597, 0.936], ["F", "2i", 0.2078, 0.2653, 0.6361], ["F", "2i", 0.2708, 0.7271, 0.8732], ["F", "2i", 0.2893, 0.7388, 0.5685], ["F", "2i", 0.3711, 0.7151, 0.2111]], "relaxed_in": "r²SCAN+rVV10", "starting_structure": "a guess, made by putting other elements into another crystal's structure, and relaxing or resizing it with learned potentials"}, "values": {"gap_slope_with_pressure_meV_per_GPa": -49.0, "gap_slope_with_log_volume_eV": 1.31, "least_direct_gap_slope_with_log_volume_eV": 1.29, "log_moment_slope_with_log_volume": 0.02, "hydrostatic_bulk_modulus_GPa": 26.8}, "ground_state": {"method": "r²SCAN+rVV10", "program": "dft", "energy_above_hull_meV_per_atom": 0, "band_gap_eV": 1.36, "magnetic_order": "antiferromagnetic"}, "notes_on_the_results": {"notes": ["With 2% less and more volume (steps of 0.02 in ln V), and the shape and atoms relaxed, in the same magnetic order, the pressure changes by +0.59 and −0.48 GPa, which is a bulk modulus of 26.8 GPa. Each 1% of volume changes a by 0.43%, b by 0.18% and c by 0.40%, and the angles too.", "The r²SCAN+rVV10 gap changes by −26 meV when squeezed and by +27 meV when stretched, so dE/d ln V is 1.31 eV and dE/dP is −49.0 meV per GPa.", "The least direct gap changes by −25 meV when squeezed and by +26 meV when stretched, so its dE/d ln V is 1.29 eV and its dE/dP is −48.0 meV per GPa.", "The integral of the spin density's size, which is 0.07 μB per atom, changes by −0.05% when squeezed and by +0.04% when stretched, so d ln m/d ln V is 0.02."]}, "run_times": {"this_property": ["r²SCAN+rVV10 relaxation in a fixed cell, 11 runs (30 atoms, 112 k-points, spin-polarised): from 45 s (2 steps) to 1.9 min (6 steps) on 16 vCPUs (AMD EPYC), summing to 14 min.", "r²SCAN+rVV10 single point with band energies, 3 runs (30 atoms, 112 k-points, bands at 67 k-points, spin-polarised): 38 to 56 s each on 16 vCPUs (AMD EPYC), summing to 2.3 min.", "Together these used 4.2 vCPU-hours."]}}